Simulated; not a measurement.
{"formula": "TlCr3Se5", "space_group": "C2/m", "property": "magnetic ground state among collinear orders", "method": {"name": "r²SCAN", "program": "dft", "known_error": "On insulators without a U in our tests, it told rightly whether a magnet has a net moment or is an antiferromagnet in 124 of 135, missed measured ordered moments by 0.4 μB on average, and gave an order to 9 of 22 that really have none. Its competing phases and elements may have used one too. Put on one zero, their energies agreed within 0.13 meV per atom in nine of ten, but about one magnetic run in fifty ended in another state."}, "notes": ["The moments are spins alone, and a site's is that within a sphere whose radius is about 0.4 of its atom's shortest bond.", "A label such as Cr1 counts that element's sites, in the structure's order.", "The values with spin–orbit coupling rest on a further run, with no atom moved and the spins started along c. All the others leave it out.", "With spin–orbit coupling a gap in r²SCAN is usually too narrow, so it needn't be nearer the real one than the gap without."], "caution": "Some of these results are doubtful; see the notes after them.", "structure": {"cell": {"a": 20.288, "b": 3.691, "c": 12.793, "beta": 122.93}, "sites": [["Tl", "4i", 0.2396, 0, 0.3201], ["Cr", "2a", 0, 0, 0], ["Cr", "2c", 0, 0, 0.5], ["Cr", "4i", 0.3371, 0, 0.1124], ["Cr", "4i", 0.4862, 0, 0.73], ["Se", "4i", 0.0762, 0, 0.8948], ["Se", "4i", 0.0923, 0, 0.4193], ["Se", "4i", 0.2447, 0, 0.8818], ["Se", "4i", 0.4178, 0, 0.8451], ["Se", "4i", 0.4225, 0, 0.3498]], "relaxed_in": "r²SCAN", "starting_structure": "a calculated one from the Materials Project"}, "values": {"magnetic_order": "ferrimagnetic", "kind_of_order_is_decided_in_this_method": false, "net_moment_μB_per_formula_unit": 3.0, "magnetisation_T": 0.17, "site_moments_μB": {"Cr1": 2.93, "Cr2": 2.89, "Cr3": -2.86, "Cr4": 2.9, "Se1": -0.03, "Se2": -0.12, "Se3": 0.11, "Se4": -0.09, "Se5": -0.06}, "with_spin_orbit": {"sizes_of_spin_moments_μB": {"Cr": 2.89}, "net_spin_moment_μB_per_formula_unit": 3.0}, "without_it_on_the_same_k_points": {"sizes_of_spin_moments_μB": {"Cr": 2.89}, "net_spin_moment_μB_per_formula_unit": 3.0}, "list_of_orders": [{"order": "parallel spins", "energy_meV_per_magnetic_atom": 0}, {"order": "spins opposed in none of the Cr3–Cr4 pairs at 3.11 Å, half of the Cr2–Cr4 pairs at 3.59 Å, half of the Cr2–Cr3 pairs at 4.61 Å and none of the Cr3–Cr4 pairs at 4.82 Å", "energy_meV_per_magnetic_atom": 3.4}, {"order": "the ground state's order (spins opposed in all of the Cr3–Cr4 pairs at 3.11 Å, none of the Cr2–Cr4 pairs at 3.59 Å, all of the Cr2–Cr3 pairs at 4.61 Å and all of the Cr3–Cr4 pairs at 4.82 Å)", "energy_meV_per_magnetic_atom": 4.4}]}, "ground_state": {"method": "r²SCAN", "program": "dft", "energy_above_hull_meV_per_atom": 0}, "notes_on_the_results": {"notes": ["By their coarse meshes of k-points, the list's energies can be several meV off.", "The magnetic order is undecided, since the lowest states are too close to rank with confidence. One of them has a net moment of 9.0 μB per formula unit, and the values are for another. Spins are opposed in all of the Cr3–Cr4 pairs at 3.01 Å and in none of the Cr2–Cr4 pairs at 3.61 Å.", "This is the lowest state found from 39 collinear starts. The list's distances and energies, per Cr, are from rougher runs with fewer k-points, on the structure relaxed from parallel spins. With the two compared states relaxed and with the full k-points, this state lies 0.7 meV per Cr below parallel spins. The gap depends on the order: in r²SCAN and on the same k-points, another state, with a net moment of 9.0 μB per formula unit, has a gap that is 0.39 eV narrower. The list leaves out further states, from +8.0 up.", "The ground state's band edges weren't searched for again with spin–orbit coupling, so its gap with that may be too wide.", "Without a U, the gap in r²SCAN of a compound with moments on an open d shell can be several times too narrow."]}}